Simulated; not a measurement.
{"formula": "FeCo7Ni2", "space_group": "P-1", "property": "Bader charges", "method": {"name": "r²SCAN, with Bader's analysis of the density", "program": "our DFT code", "known_error": "In our tests on over 100 crystals, our DFT code's and VASP's mean charges of an element differed by 0.01 e in the median, and by about 0.3 e at most, in perchlorates, where our DFT code's match a calculation with all the electrons."}, "notes": ["A Bader charge is not an oxidation state: in a salt it's usually smaller, and in an alloy it also counts how the atoms share the space.", "Our own script averages the atoms' charges, and gives any maximum of the density on a bond between two like atoms of a non-metal or metalloid to those atoms.", "Electrons between the atoms, as in an electride, count as an atom's unless the density has a maximum there.", "The remaining notes are on the crystal's structure and ground state.", "r²SCAN puts the magnetic metals Cr, Fe and Co too low in energy beside many of their compounds, so one that has been made can seem unstable, most of all where that element is among its competing phases.", "r²SCAN can give a metal moments that are too large, or that the real one lacks, and can choose the wrong order."], "values": {"mean_charges_e": {"Fe": 0.34, "Co": 0.01, "Ni": -0.22}, "mean_basin_volumes_Å3": {"Fe": 10.4, "Co": 10.8, "Ni": 11.0}}, "structure": {"cell": {"a": 4.314, "b": 4.295, "c": 6.558, "alpha": 109.31, "beta": 102.88, "gamma": 99.27}, "sites": [["Fe", "1a", 0, 0, 0], ["Co", "1f", 0.5, 0, 0.5], ["Co", "2i", 0.1012, 0.2049, 0.6981], ["Co", "2i", 0.2022, 0.4029, 0.4046], ["Co", "2i", 0.3075, 0.6032, 0.102], ["Ni", "2i", 0.3984, 0.8008, 0.7996]], "relaxed_in": "r²SCAN", "starting_structure": "a calculated one from the Alexandria database"}, "ground_state": {"method": "r²SCAN", "program": "our DFT code", "energy_above_hull_meV_per_atom": 59, "magnetic_order": "ferromagnetic"}, "run_times": {"this_property": ["Our DFT code, r²SCAN single point with Bader charges (10 atoms, 960 k-points, spin-polarised): 3.0 min on 16 vCPUs (AMD EPYC)."]}}